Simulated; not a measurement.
{"material": "amorphous Tm₀.₇Al₀.₃O₀.₉₁N₀.₃₉ on GaN", "family": "amorphous insulators on GaN and silicon carbide", "design": {"channel": "GaN", "host": "Tm", "guest": "Al", "share": 0.3, "nitrogen": 0.3}, "what": "one periodic stack of amorphous Tm₀.₇Al₀.₃O₀.₉₁N₀.₃₉ and GaN(0001), with two interfaces", "formula": "Al15Ga120Tm35H18N142O51", "method": "Quenched from the melt with the learned potential PET-MAD, and partly relaxed in r²SCAN (our DFT code) with the channel's inner planes held. The barriers use this stack's line-up, HSE06 edges for the channel, and dielectric-dependent PBE0 edges for the vibrating glass. The channel is two mirrored halves, whose backs are capped with hydrogen and face each other across a gap.", "check_against_measurements": {"summary": "Barriers for holes were compared with 18 photoemission values from three groups, mostly of simple oxides on GaN. A change of insulator within one group's values was 0.63 eV off, against 1.03 eV for predicting no change, but among the metal oxides alone it was hardly better than predicting no change. Barriers for electrons failed the same check (1.6 eV off, no better than no change), and oxynitrides, the interface's own dipole and the other properties are unchecked.", "properties": {"barrier for holes": {"bar": "missed, with an error in a change of 0.63 eV, where 0.5 was allowed and predicting no change gives 1.03", "least_change_taken_as_resolved": "0.65 eV"}}, "failed": {"barrier for electrons": "an error in a change of 1.63 eV, against a bar of 0.50 and 1.60 for predicting no change"}}, "known_limit": "Against 12 measured cases on GaN and SiC, ten of this method's conduction edges were within about 0.8 eV, as often high as low. MgO's was about 3 eV too low, and that of an oxide of Al and Ti 1.5 eV too high. So a change in the barrier for electrons between insulators was no better than predicting none. Where our DFT code holds a lanthanide's 4f shell in the core, it uses pslibrary's PAW files with an added f projector. That projector was set by agreement with VASP, so a repeat in VASP isn't wholly independent.", "caveats": ["The learned potential treated Tm as Lu. DFT has Tm with its 4f shell in the core, so the edges leave out any 4f levels.", "By our own rule, a cell is partly crystallised if its cations' strongest Bragg peak is over half a perfect crystal's. Glassy ones have 0.15 to 0.4 of it, and some lie between.", "The hybrid's gaps of these glasses can miss those of real films by about 2 eV either way. Silica's is 9.9 eV against a measured 8.9 (Afanas'ev and Stesmans, 2000), and MgO's barriers on GaN are 2.3 eV for holes and 0.1 for electrons, against a measured 1.2 and 2.8 (Supardan and colleagues, 2019)."], "quench_ps": 13.8, "partly_crystallised": false, "strongest_bragg_peak_of_the_cations": 0.208, "barriers_ev": {"electrons": 0.969, "holes": 0.079}, "r2scan_gap_at_one_k_point_ev": 1.528, "largest_force_left_ev_angstrom": 0.077, "structure_from_learned_potential": {"lattice_angstrom": [[9.567, 5.524, 0.0], [-9.567, 5.524, 0.0], [0.0, 0.0, 46.107]], "sites_fractional": [["Ga", 0.9987, 0.4991, 0.6073], ["Ga", 0.1688, 0.8271, 0.6118], ["Ga", 0.0077, 0.0006, 0.6081], ["Ga", 0.1689, 0.3336, 0.6099], ["Ga", 0.3312, 0.664, 0.6061], ["Ga", 0.3341, 0.1636, 0.6059], ["Ga", 0.4982, 0.4973, 0.6103], ["Ga", 0.6609, 0.8282, 0.6095], ["Ga", 0.4991, 0.9995, 0.6051], ["Ga", 0.664, 0.3311, 0.6067], ["Ga", 0.8333, 0.6625, 0.6101], ["Ga", 0.8285, 0.161, 0.6082], ["N", 0.1643, 0.6648, 0.5941], ["N", 0.3293, 0.9936, 0.5939], ["N", 0.1674, 0.1667, 0.5939], ["N", 0.3339, 0.4991, 0.5941], ["N", 0.501, 0.8329, 0.5936], ["N", 0.499, 0.3321, 0.5938], ["N", 0.668, 0.6647, 0.5957], ["N", 0.8341, 0.9957, 0.5966], ["N", 0.6667, 0.1655, 0.5935], ["N", 0.8312, 0.4988, 0.5947], ["N", 0.0019, 0.8285, 0.5962], ["N", 0.9965, 0.3289, 0.5953], ["Ga", 0.1664, 0.6673, 0.552], ["Ga", 0.3317, 0.9984, 0.5517], ["Ga", 0.1665, 0.1672, 0.5519], ["Ga", 0.3336, 0.4993, 0.5522], ["Ga", 0.5007, 0.8329, 0.5515], ["Ga", 0.4998, 0.3339, 0.5518], ["Ga", 0.6668, 0.666, 0.553], ["Ga", 0.8333, 0.999, 0.5528], ["Ga", 0.6672, 0.1669, 0.5514], ["Ga", 0.8332, 0.5006, 0.5521], ["Ga", 0.0005, 0.832, 0.553], ["Ga", 0.0002, 0.3328, 0.5526], ["N", 0.0, 0.5, 0.5383], ["N", 0.1667, 0.8333, 0.5383], ["N", 0.0, 0.0, 0.5383], ["N", 0.1667, 0.3333, 0.5383], ["N", 0.3333, 0.6667, 0.5383], ["N", 0.3333, 0.1667, 0.5383], ["N", 0.5, 0.5, 0.5383], ["N", 0.6667, 0.8333, 0.5383], ["N", 0.5, 0.0, 0.5383], ["N", 0.6667, 0.3333, 0.5383], ["N", 0.8333, 0.6667, 0.5383], ["N", 0.8333, 0.1667, 0.5383], ["Ga", 0.0, 0.5, 0.4959], ["Ga", 0.1667, 0.8333, 0.4959], ["Ga", 0.0, 0.0, 0.4959], ["Ga", 0.1667, 0.3333, 0.4959], ["Ga", 0.3333, 0.6667, 0.4959], ["Ga", 0.3333, 0.1667, 0.4959], ["Ga", 0.5, 0.5, 0.4959], ["Ga", 0.6667, 0.8333, 0.4959], ["Ga", 0.5, 0.0, 0.4959], ["Ga", 0.6667, 0.3333, 0.4959], ["Ga", 0.8333, 0.6667, 0.4959], ["Ga", 0.8333, 0.1667, 0.4959], ["N", 0.1667, 0.6667, 0.482], ["N", 0.3333, 1.0, 0.482], ["N", 0.1667, 0.1667, 0.482], ["N", 0.3333, 0.5, 0.482], ["N", 0.5, 0.8333, 0.482], ["N", 0.5, 0.3333, 0.482], ["N", 0.6667, 0.6667, 0.482], ["N", 0.8333, 1.0, 0.482], ["N", 0.6667, 0.1667, 0.482], ["N", 0.8333, 0.5, 0.482], ["N", 0.0, 0.8333, 0.482], ["N", 1.0, 0.3333, 0.482], ["Ga", 0.1667, 0.6667, 0.4395], ["Ga", 0.3333, 1.0, 0.4395], ["Ga", 0.1667, 0.1667, 0.4395], ["Ga", 0.3333, 0.5, 0.4395], ["Ga", 0.5, 0.8333, 0.4395], ["Ga", 0.5, 0.3333, 0.4395], ["Ga", 0.6667, 0.6667, 0.4395], ["Ga", 0.8333, 1.0, 0.4395], ["Ga", 0.6667, 0.1667, 0.4395], ["Ga", 0.8333, 0.5, 0.4395], ["Ga", 0.0, 0.8333, 0.4395], ["Ga", 1.0, 0.3333, 0.4395], ["N", 0.0, 0.5, 0.4257], ["N", 0.1667, 0.8333, 0.4257], ["N", 0.0, 0.0, 0.4257], ["N", 0.1667, 0.3333, 0.4257], ["N", 0.3333, 0.6667, 0.4257], ["N", 0.3333, 0.1667, 0.4257], ["N", 0.5, 0.5, 0.4257], ["N", 0.6667, 0.8333, 0.4257], ["N", 0.5, 0.0, 0.4257], ["N", 0.6667, 0.3333, 0.4257], ["N", 0.8333, 0.6667, 0.4257], ["N", 0.8333, 0.1667, 0.4257], ["Ga", 0.0, 0.5, 0.3832], ["Ga", 0.1667, 0.8333, 0.3832], ["Ga", 0.0, 0.0, 0.3832], ["Ga", 0.1667, 0.3333, 0.3832], ["Ga", 0.3333, 0.6667, 0.3832], ["Ga", 0.3333, 0.1667, 0.3832], ["Ga", 0.5, 0.5, 0.3832], ["Ga", 0.6667, 0.8333, 0.3832], ["Ga", 0.5, 0.0, 0.3832], ["Ga", 0.6667, 0.3333, 0.3832], ["Ga", 0.8333, 0.6667, 0.3832], ["Ga", 0.8333, 0.1667, 0.3832], ["N", 0.1667, 0.6667, 0.3693], ["N", 0.3333, 1.0, 0.3693], ["N", 0.1667, 0.1667, 0.3693], ["N", 0.3333, 0.5, 0.3693], ["N", 0.5, 0.8333, 0.3693], ["N", 0.5, 0.3333, 0.3693], ["N", 0.6667, 0.6667, 0.3693], ["N", 0.8333, 1.0, 0.3693], ["N", 0.6667, 0.1667, 0.3693], ["N", 0.8333, 0.5, 0.3693], ["N", 0.0, 0.8333, 0.3693], ["N", 1.0, 0.3333, 0.3693], ["H", 0.3333, 1.0, 0.3472], ["H", 0.1667, 0.1667, 0.3472], ["H", 0.3333, 0.5, 0.3472], ["H", 0.5, 0.8333, 0.3472], ["H", 0.6667, 0.6667, 0.3472], ["H", 0.6667, 0.1667, 0.3472], ["H", 0.8333, 0.5, 0.3472], ["H", 0.0, 0.8333, 0.3472], ["H", 1.0, 0.3333, 0.3472], ["Ga", 0.995, 0.5071, 0.0025], ["Ga", 0.1595, 0.8394, 0.0015], ["Ga", 0.995, 0.0071, 0.0032], ["Ga", 0.1657, 0.3387, 0.001], ["Ga", 0.33, 0.6699, 0.9977], ["Ga", 0.3364, 0.1765, 0.9971], ["Ga", 0.4987, 0.5059, 0.0036], ["Ga", 0.6645, 0.8384, 0.0018], ["Ga", 0.4947, 0.9989, 0.9968], ["Ga", 0.6635, 0.3356, 0.0005], ["Ga", 0.8255, 0.6664, 0.0033], ["Ga", 0.8322, 0.1738, 0.9966], ["N", 0.166, 0.6739, 0.0137], ["N", 0.3311, 0.0058, 0.0125], ["N", 0.1659, 0.1715, 0.0138], ["N", 0.3291, 0.5059, 0.0145], ["N", 0.4959, 0.8347, 0.0133], ["N", 0.4987, 0.3367, 0.0148], ["N", 0.6643, 0.6733, 0.0158], ["N", 0.8285, 0.0086, 0.0141], ["N", 0.6633, 0.1665, 0.0123], ["N", 0.8271, 0.502, 0.0155], ["N", 0.9929, 0.8364, 0.015], ["N", 0.9969, 0.3373, 0.013], ["Ga", 0.1678, 0.6679, 0.0563], ["Ga", 0.3343, 0.0018, 0.0554], ["Ga", 0.1681, 0.1678, 0.0563], ["Ga", 0.3324, 0.5013, 0.0566], ["Ga", 0.4987, 0.8335, 0.0558], ["Ga", 0.4996, 0.3327, 0.0566], ["Ga", 0.6664, 0.6677, 0.0576], ["Ga", 0.8323, 0.0017, 0.0566], ["Ga", 0.6664, 0.1658, 0.0552], ["Ga", 0.832, 0.4995, 0.0574], ["Ga", 0.9996, 0.8336, 0.0572], ["Ga", 0.999, 0.3326, 0.056], ["N", 0.0, 0.5, 0.0702], ["N", 0.1667, 0.8333, 0.0702], ["N", 0.0, 0.0, 0.0702], ["N", 0.1667, 0.3333, 0.0702], ["N", 0.3333, 0.6667, 0.0702], ["N", 0.3333, 0.1667, 0.0702], ["N", 0.5, 0.5, 0.0702], ["N", 0.6667, 0.8333, 0.0702], ["N", 0.5, 0.0, 0.0702], ["N", 0.6667, 0.3333, 0.0702], ["N", 0.8333, 0.6667, 0.0702], ["N", 0.8333, 0.1667, 0.0702], ["Ga", 0.0, 0.5, 0.1127], ["Ga", 0.1667, 0.8333, 0.1127], ["Ga", 0.0, 0.0, 0.1127], ["Ga", 0.1667, 0.3333, 0.1127], ["Ga", 0.3333, 0.6667, 0.1127], ["Ga", 0.3333, 0.1667, 0.1127], ["Ga", 0.5, 0.5, 0.1127], ["Ga", 0.6667, 0.8333, 0.1127], ["Ga", 0.5, 0.0, 0.1127], ["Ga", 0.6667, 0.3333, 0.1127], ["Ga", 0.8333, 0.6667, 0.1127], ["Ga", 0.8333, 0.1667, 0.1127], ["N", 0.1667, 0.6667, 0.1265], ["N", 0.3333, 1.0, 0.1265], ["N", 0.1667, 0.1667, 0.1265], ["N", 0.3333, 0.5, 0.1265], ["N", 0.5, 0.8333, 0.1265], ["N", 0.5, 0.3333, 0.1265], ["N", 0.6667, 0.6667, 0.1265], ["N", 0.8333, 1.0, 0.1265], ["N", 0.6667, 0.1667, 0.1265], ["N", 0.8333, 0.5, 0.1265], ["N", 0.0, 0.8333, 0.1265], ["N", 1.0, 0.3333, 0.1265], ["Ga", 0.1667, 0.6667, 0.169], ["Ga", 0.3333, 1.0, 0.169], ["Ga", 0.1667, 0.1667, 0.169], ["Ga", 0.3333, 0.5, 0.169], ["Ga", 0.5, 0.8333, 0.169], ["Ga", 0.5, 0.3333, 0.169], ["Ga", 0.6667, 0.6667, 0.169], ["Ga", 0.8333, 1.0, 0.169], ["Ga", 0.6667, 0.1667, 0.169], ["Ga", 0.8333, 0.5, 0.169], ["Ga", 0.0, 0.8333, 0.169], ["Ga", 1.0, 0.3333, 0.169], ["N", 0.0, 0.5, 0.1829], ["N", 0.1667, 0.8333, 0.1829], ["N", 0.0, 0.0, 0.1829], ["N", 0.1667, 0.3333, 0.1829], ["N", 0.3333, 0.6667, 0.1829], ["N", 0.3333, 0.1667, 0.1829], ["N", 0.5, 0.5, 0.1829], ["N", 0.6667, 0.8333, 0.1829], ["N", 0.5, 0.0, 0.1829], ["N", 0.6667, 0.3333, 0.1829], ["N", 0.8333, 0.6667, 0.1829], ["N", 0.8333, 0.1667, 0.1829], ["Ga", 0.0, 0.5, 0.2253], ["Ga", 0.1667, 0.8333, 0.2253], ["Ga", 0.0, 0.0, 0.2253], ["Ga", 0.1667, 0.3333, 0.2253], ["Ga", 0.3333, 0.6667, 0.2253], ["Ga", 0.3333, 0.1667, 0.2253], ["Ga", 0.5, 0.5, 0.2253], ["Ga", 0.6667, 0.8333, 0.2253], ["Ga", 0.5, 0.0, 0.2253], ["Ga", 0.6667, 0.3333, 0.2253], ["Ga", 0.8333, 0.6667, 0.2253], ["Ga", 0.8333, 0.1667, 0.2253], ["N", 0.1667, 0.6667, 0.2392], ["N", 0.3333, 1.0, 0.2392], ["N", 0.1667, 0.1667, 0.2392], ["N", 0.3333, 0.5, 0.2392], ["N", 0.5, 0.8333, 0.2392], ["N", 0.5, 0.3333, 0.2392], ["N", 0.6667, 0.6667, 0.2392], ["N", 0.8333, 1.0, 0.2392], ["N", 0.6667, 0.1667, 0.2392], ["N", 0.8333, 0.5, 0.2392], ["N", 0.0, 0.8333, 0.2392], ["N", 1.0, 0.3333, 0.2392], ["H", 0.3333, 1.0, 0.2613], ["H", 0.1667, 0.1667, 0.2613], ["H", 0.3333, 0.5, 0.2613], ["H", 0.5, 0.8333, 0.2613], ["H", 0.6667, 0.6667, 0.2613], ["H", 0.6667, 0.1667, 0.2613], ["H", 0.8333, 0.5, 0.2613], ["H", 0.0, 0.8333, 0.2613], ["H", 1.0, 0.3333, 0.2613], ["Al", 0.8355, 0.8336, 0.9498], ["Al", 0.6478, 0.1597, 0.6617], ["O", 0.0163, 0.4219, 0.7064], ["O", 0.6967, 0.0755, 0.8342], ["O", 0.5809, 0.5997, 0.8418], ["N", 0.4099, 0.799, 0.8158], ["N", 0.4209, 0.4228, 0.9115], ["N", 0.3286, 0.3308, 0.8533], ["Tm", 0.0382, 0.403, 0.9375], ["N", 0.1556, 0.7641, 0.856], ["Tm", 0.5276, 0.8052, 0.9317], ["Tm", 0.1094, 0.2822, 0.8595], ["N", 0.0462, 0.5688, 0.9073], ["O", 0.5893, 0.7432, 0.8916], ["O", 0.4123, 0.5274, 0.7969], ["O", 0.6635, 0.0098, 0.906], ["O", 0.7841, 0.9181, 0.8044], ["O", 0.4957, 0.5135, 0.9641], ["O", 0.8397, 0.658, 0.6531], ["Tm", 0.654, 0.6957, 0.7936], ["O", 0.4333, 0.2259, 0.7616], ["Al", 0.1856, 0.6418, 0.8806], ["O", 0.9142, 0.7592, 0.8419], ["O", 0.2223, 0.0539, 0.6995], ["O", 0.5033, 0.0108, 0.6463], ["O", 0.6515, 0.8163, 0.6501], ["Tm", 0.0086, 0.6322, 0.6816], ["O", 0.6878, 0.8389, 0.9604], ["O", 0.6053, 0.519, 0.7639], ["Tm", 0.4348, 0.1544, 0.7177], ["Tm", 0.3759, 0.2304, 0.8904], ["O", 0.0294, 0.9868, 0.649], ["O", 0.9942, 0.5006, 0.6475], ["N", 0.8847, 0.99, 0.8642], ["O", 0.7629, 0.3831, 0.7728], ["O", 0.127, 0.8445, 0.9603], ["Al", 0.4463, 0.4319, 0.8244], ["N", 0.2387, 0.9787, 0.9032], ["Tm", 0.9952, 0.3302, 0.6655], ["Tm", 0.8803, 0.0728, 0.9074], ["N", 0.8381, 0.4395, 0.8439], ["O", 0.5963, 0.6648, 0.7085], ["O", 0.5506, 0.3617, 0.8142], ["O", 0.4584, 0.0474, 0.8614], ["Tm", 0.8081, 0.3231, 0.7301], ["N", 0.9909, 0.2282, 0.8166], ["N", 0.4699, 0.3576, 0.7061], ["Al", 0.3415, 0.3754, 0.9476], ["N", 0.0615, 0.6205, 0.8057], ["O", 0.2044, 0.5008, 0.8678], ["N", 0.5451, 0.7753, 0.7628], ["Tm", 0.6087, 0.222, 0.8371], ["N", 0.3337, 0.2086, 0.9568], ["Tm", 0.3335, 0.7789, 0.731], ["Tm", 0.3204, 0.3034, 0.6701], ["O", 0.7854, 0.5775, 0.9028], ["Tm", 0.608, 0.9746, 0.789], ["Al", 0.3051, 0.9082, 0.876], ["Al", 0.3701, 0.8528, 0.6615], ["O", 0.9684, 0.9953, 0.9626], ["O", 0.4642, 0.8501, 0.6941], ["Al", 0.3792, 0.6659, 0.7877], ["O", 0.2375, 0.6136, 0.7621], ["O", 0.0657, 0.0473, 0.7665], ["O", 0.3066, 0.5615, 0.7118], ["Tm", 0.5572, 0.9091, 0.8648], ["Tm", 0.0053, 0.6215, 0.7606], ["N", 0.9017, 0.7435, 0.7678], ["Tm", 0.6189, 0.4633, 0.9341], ["Tm", 0.6724, 0.8936, 0.7238], ["N", 0.3613, 0.7904, 0.8946], ["O", 0.6065, 0.2852, 0.9004], ["Tm", 0.7569, 0.6515, 0.7316], ["O", 0.5427, 0.1251, 0.7972], ["N", 0.1696, 0.3373, 0.6501], ["Tm", 0.0532, 0.9381, 0.8747], ["Al", 0.5935, 0.3606, 0.7775], ["O", 0.33, 0.684, 0.9571], ["Tm", 0.6446, 0.1624, 0.9354], ["Al", 0.9752, 0.6348, 0.8384], ["Tm", 0.9983, 0.1901, 0.768], ["O", 0.6356, 0.1856, 0.6994], ["O", 0.1205, 0.1445, 0.8988], ["Al", 0.1855, 0.994, 0.6627], ["O", 0.4089, 0.9806, 0.7489], ["N", 0.1926, 0.8358, 0.6553], ["Al", 0.3769, 0.0582, 0.7802], ["O", 0.9818, 0.5231, 0.9633], ["O", 0.9401, 0.2792, 0.8965], ["Tm", 0.0065, 0.8999, 0.7999], ["N", 0.2202, 0.9375, 0.8], ["O", 0.1829, 0.3622, 0.9599], ["N", 0.4958, 0.4872, 0.6507], ["N", 0.8251, 0.5221, 0.7115], ["Tm", 0.9652, 0.6644, 0.9348], ["O", 0.188, 0.3305, 0.7444], ["O", 0.6578, 0.3115, 0.6469], ["Tm", 0.1534, 0.0435, 0.9386], ["Tm", 0.8388, 0.4129, 0.8882], ["Tm", 0.4146, 0.4648, 0.7376], ["Al", 0.8493, 0.0574, 0.8308], ["Tm", 0.8358, 0.841, 0.6673], ["O", 0.6681, 0.339, 0.9605], ["Tm", 0.6513, 0.4596, 0.6754], ["O", 0.9103, 0.8543, 0.9141], ["O", 0.3435, 0.6984, 0.6454], ["Tm", 0.7477, 0.7132, 0.8728], ["Tm", 0.9324, 0.3932, 0.806], ["Tm", 0.4099, 0.5423, 0.8768], ["Tm", 0.0584, 0.9269, 0.7318], ["Al", 0.1492, 0.4611, 0.7344], ["O", 0.8055, 0.6696, 0.9619], ["O", 0.8478, 0.201, 0.955], ["N", 0.4891, 0.9795, 0.9558], ["O", 0.1259, 0.7507, 0.7236], ["Al", 0.232, 0.7893, 0.8167], ["O", 0.9927, 0.395, 0.7597], ["O", 0.7722, 0.0888, 0.7508], ["N", 0.8627, 0.8775, 0.7127], ["Tm", 0.4603, 0.6423, 0.6734], ["O", 0.3224, 0.1435, 0.646], ["O", 0.8014, 0.1592, 0.6499], ["Tm", 0.2928, 0.8429, 0.937]]}, "structure_after_r2scan": {"lattice_angstrom": [[9.567, 5.524, 0.0], [-9.567, 5.524, 0.0], [0.0, 0.0, 46.107]], "sites_fractional": [["Ga", 0.0006, 0.4985, 0.6078], ["Ga", 0.1707, 0.8275, 0.6115], ["Ga", 0.0089, 1.0, 0.6088], ["Ga", 0.1713, 0.3337, 0.61], ["Ga", 0.3335, 0.6642, 0.6061], ["Ga", 0.3359, 0.1645, 0.6059], ["Ga", 0.4998, 0.4969, 0.6105], ["Ga", 0.6645, 0.8296, 0.6089], ["Ga", 0.502, 0.0008, 0.6051], ["Ga", 0.6663, 0.3317, 0.6069], ["Ga", 0.8363, 0.6635, 0.6102], ["Ga", 0.8327, 0.1624, 0.6078], ["N", 0.166, 0.6646, 0.5942], ["N", 0.3319, 0.9945, 0.5938], ["N", 0.1685, 0.1659, 0.5939], ["N", 0.3358, 0.4995, 0.594], ["N", 0.503, 0.834, 0.5935], ["N", 0.5012, 0.3319, 0.5938], ["N", 0.6701, 0.6648, 0.5955], ["N", 0.8373, 0.9969, 0.5961], ["N", 0.6694, 0.1663, 0.5934], ["N", 0.8336, 0.499, 0.5947], ["N", 0.0042, 0.8294, 0.5959], ["N", 0.9995, 0.3302, 0.595], ["Ga", 0.1665, 0.6672, 0.5522], ["Ga", 0.332, 0.9985, 0.5519], ["Ga", 0.1663, 0.167, 0.5521], ["Ga", 0.3338, 0.4993, 0.5523], ["Ga", 0.5008, 0.8332, 0.5516], ["Ga", 0.5001, 0.334, 0.552], ["Ga", 0.6671, 0.6658, 0.5531], ["Ga", 0.834, 0.9993, 0.5528], ["Ga", 0.6674, 0.1671, 0.5514], ["Ga", 0.8336, 0.5007, 0.5523], ["Ga", 0.0007, 0.8323, 0.5532], ["Ga", 0.0006, 0.3331, 0.5526], ["N", 0.0, 0.5, 0.5383], ["N", 0.1667, 0.8333, 0.5383], ["N", 0.0, 0.0, 0.5383], ["N", 0.1667, 0.3333, 0.5383], ["N", 0.3333, 0.6667, 0.5383], ["N", 0.3333, 0.1667, 0.5383], ["N", 0.5, 0.5, 0.5383], ["N", 0.6667, 0.8333, 0.5383], ["N", 0.5, 0.0, 0.5383], ["N", 0.6667, 0.3333, 0.5383], ["N", 0.8333, 0.6667, 0.5383], ["N", 0.8333, 0.1667, 0.5383], ["Ga", 0.0, 0.5, 0.4959], ["Ga", 0.1667, 0.8333, 0.4959], ["Ga", 0.0, 0.0, 0.4959], ["Ga", 0.1667, 0.3333, 0.4959], ["Ga", 0.3333, 0.6667, 0.4959], ["Ga", 0.3333, 0.1667, 0.4959], ["Ga", 0.5, 0.5, 0.4959], ["Ga", 0.6667, 0.8333, 0.4959], ["Ga", 0.5, 0.0, 0.4959], ["Ga", 0.6667, 0.3333, 0.4959], ["Ga", 0.8333, 0.6667, 0.4959], ["Ga", 0.8333, 0.1667, 0.4959], ["N", 0.1667, 0.6667, 0.482], ["N", 0.3333, 1.0, 0.482], ["N", 0.1667, 0.1667, 0.482], ["N", 0.3333, 0.5, 0.482], ["N", 0.5, 0.8333, 0.482], ["N", 0.5, 0.3333, 0.482], ["N", 0.6667, 0.6667, 0.482], ["N", 0.8333, 1.0, 0.482], ["N", 0.6667, 0.1667, 0.482], ["N", 0.8333, 0.5, 0.482], ["N", 0.0, 0.8333, 0.482], ["N", 1.0, 0.3333, 0.482], ["Ga", 0.1667, 0.6667, 0.4395], ["Ga", 0.3333, 1.0, 0.4395], ["Ga", 0.1667, 0.1667, 0.4395], ["Ga", 0.3333, 0.5, 0.4395], ["Ga", 0.5, 0.8333, 0.4395], ["Ga", 0.5, 0.3333, 0.4395], ["Ga", 0.6667, 0.6667, 0.4395], ["Ga", 0.8333, 1.0, 0.4395], ["Ga", 0.6667, 0.1667, 0.4395], ["Ga", 0.8333, 0.5, 0.4395], ["Ga", 0.0, 0.8333, 0.4395], ["Ga", 1.0, 0.3333, 0.4395], ["N", 0.0, 0.5, 0.4257], ["N", 0.1667, 0.8333, 0.4257], ["N", 0.0, 0.0, 0.4257], ["N", 0.1667, 0.3333, 0.4257], ["N", 0.3333, 0.6667, 0.4257], ["N", 0.3333, 0.1667, 0.4257], ["N", 0.5, 0.5, 0.4257], ["N", 0.6667, 0.8333, 0.4257], ["N", 0.5, 0.0, 0.4257], ["N", 0.6667, 0.3333, 0.4257], ["N", 0.8333, 0.6667, 0.4257], ["N", 0.8333, 0.1667, 0.4257], ["Ga", 0.0, 0.5, 0.3832], ["Ga", 0.1667, 0.8333, 0.3832], ["Ga", 0.0, 0.0, 0.3832], ["Ga", 0.1667, 0.3333, 0.3832], ["Ga", 0.3333, 0.6667, 0.3832], ["Ga", 0.3333, 0.1667, 0.3832], ["Ga", 0.5, 0.5, 0.3832], ["Ga", 0.6667, 0.8333, 0.3832], ["Ga", 0.5, 0.0, 0.3832], ["Ga", 0.6667, 0.3333, 0.3832], ["Ga", 0.8333, 0.6667, 0.3832], ["Ga", 0.8333, 0.1667, 0.3832], ["N", 0.1667, 0.6667, 0.3693], ["N", 0.3333, 1.0, 0.3693], ["N", 0.1667, 0.1667, 0.3693], ["N", 0.3333, 0.5, 0.3693], ["N", 0.5, 0.8333, 0.3693], ["N", 0.5, 0.3333, 0.3693], ["N", 0.6667, 0.6667, 0.3693], ["N", 0.8333, 1.0, 0.3693], ["N", 0.6667, 0.1667, 0.3693], ["N", 0.8333, 0.5, 0.3693], ["N", 0.0, 0.8333, 0.3693], ["N", 1.0, 0.3333, 0.3693], ["H", 0.3333, 1.0, 0.3472], ["H", 0.1667, 0.1667, 0.3472], ["H", 0.3333, 0.5, 0.3472], ["H", 0.5, 0.8333, 0.3472], ["H", 0.6667, 0.6667, 0.3472], ["H", 0.6667, 0.1667, 0.3472], ["H", 0.8333, 0.5, 0.3472], ["H", 0.0, 0.8333, 0.3472], ["H", 1.0, 0.3333, 0.3472], ["Ga", 0.9975, 0.5055, 0.0023], ["Ga", 0.1611, 0.8375, 0.0019], ["Ga", 0.995, 0.0032, 0.0031], ["Ga", 0.1668, 0.3362, 0.0008], ["Ga", 0.332, 0.6664, 0.9978], ["Ga", 0.3425, 0.1793, 0.9967], ["Ga", 0.5008, 0.5059, 0.0029], ["Ga", 0.665, 0.8364, 0.0013], ["Ga", 0.4958, 0.9952, 0.9966], ["Ga", 0.6672, 0.3321, 0.0007], ["Ga", 0.8267, 0.6638, 0.0036], ["Ga", 0.8334, 0.1711, 0.9965], ["N", 0.1685, 0.6724, 0.0138], ["N", 0.3331, 0.0056, 0.0124], ["N", 0.1673, 0.1687, 0.0133], ["N", 0.3305, 0.5027, 0.0146], ["N", 0.4969, 0.8314, 0.0135], ["N", 0.5036, 0.3382, 0.0146], ["N", 0.6657, 0.6722, 0.0158], ["N", 0.8296, 0.0061, 0.0141], ["N", 0.6647, 0.1629, 0.0127], ["N", 0.8296, 0.5001, 0.0156], ["N", 0.994, 0.8341, 0.0153], ["N", 0.9985, 0.3355, 0.0131], ["Ga", 0.1681, 0.6678, 0.0562], ["Ga", 0.3347, 0.0021, 0.0552], ["Ga", 0.1682, 0.1675, 0.056], ["Ga", 0.3326, 0.501, 0.0565], ["Ga", 0.499, 0.8332, 0.0557], ["Ga", 0.5002, 0.3331, 0.0564], ["Ga", 0.6663, 0.6676, 0.0575], ["Ga", 0.8321, 0.0014, 0.0564], ["Ga", 0.6664, 0.1651, 0.0552], ["Ga", 0.8322, 0.4992, 0.0573], ["Ga", 0.9996, 0.8334, 0.0573], ["Ga", 0.9991, 0.3324, 0.0559], ["N", 0.0, 0.5, 0.0702], ["N", 0.1667, 0.8333, 0.0702], ["N", 0.0, 0.0, 0.0702], ["N", 0.1667, 0.3333, 0.0702], ["N", 0.3333, 0.6667, 0.0702], ["N", 0.3333, 0.1667, 0.0702], ["N", 0.5, 0.5, 0.0702], ["N", 0.6667, 0.8333, 0.0702], ["N", 0.5, 0.0, 0.0702], ["N", 0.6667, 0.3333, 0.0702], ["N", 0.8333, 0.6667, 0.0702], ["N", 0.8333, 0.1667, 0.0702], ["Ga", 0.0, 0.5, 0.1127], ["Ga", 0.1667, 0.8333, 0.1127], ["Ga", 0.0, 0.0, 0.1127], ["Ga", 0.1667, 0.3333, 0.1127], ["Ga", 0.3333, 0.6667, 0.1127], ["Ga", 0.3333, 0.1667, 0.1127], ["Ga", 0.5, 0.5, 0.1127], ["Ga", 0.6667, 0.8333, 0.1127], ["Ga", 0.5, 0.0, 0.1127], ["Ga", 0.6667, 0.3333, 0.1127], ["Ga", 0.8333, 0.6667, 0.1127], ["Ga", 0.8333, 0.1667, 0.1127], ["N", 0.1667, 0.6667, 0.1265], ["N", 0.3333, 1.0, 0.1265], ["N", 0.1667, 0.1667, 0.1265], ["N", 0.3333, 0.5, 0.1265], ["N", 0.5, 0.8333, 0.1265], ["N", 0.5, 0.3333, 0.1265], ["N", 0.6667, 0.6667, 0.1265], ["N", 0.8333, 1.0, 0.1265], ["N", 0.6667, 0.1667, 0.1265], ["N", 0.8333, 0.5, 0.1265], ["N", 0.0, 0.8333, 0.1265], ["N", 1.0, 0.3333, 0.1265], ["Ga", 0.1667, 0.6667, 0.169], ["Ga", 0.3333, 1.0, 0.169], ["Ga", 0.1667, 0.1667, 0.169], ["Ga", 0.3333, 0.5, 0.169], ["Ga", 0.5, 0.8333, 0.169], ["Ga", 0.5, 0.3333, 0.169], ["Ga", 0.6667, 0.6667, 0.169], ["Ga", 0.8333, 1.0, 0.169], ["Ga", 0.6667, 0.1667, 0.169], ["Ga", 0.8333, 0.5, 0.169], ["Ga", 0.0, 0.8333, 0.169], ["Ga", 1.0, 0.3333, 0.169], ["N", 0.0, 0.5, 0.1829], ["N", 0.1667, 0.8333, 0.1829], ["N", 0.0, 0.0, 0.1829], ["N", 0.1667, 0.3333, 0.1829], ["N", 0.3333, 0.6667, 0.1829], ["N", 0.3333, 0.1667, 0.1829], ["N", 0.5, 0.5, 0.1829], ["N", 0.6667, 0.8333, 0.1829], ["N", 0.5, 0.0, 0.1829], ["N", 0.6667, 0.3333, 0.1829], ["N", 0.8333, 0.6667, 0.1829], ["N", 0.8333, 0.1667, 0.1829], ["Ga", 0.0, 0.5, 0.2253], ["Ga", 0.1667, 0.8333, 0.2253], ["Ga", 0.0, 0.0, 0.2253], ["Ga", 0.1667, 0.3333, 0.2253], ["Ga", 0.3333, 0.6667, 0.2253], ["Ga", 0.3333, 0.1667, 0.2253], ["Ga", 0.5, 0.5, 0.2253], ["Ga", 0.6667, 0.8333, 0.2253], ["Ga", 0.5, 0.0, 0.2253], ["Ga", 0.6667, 0.3333, 0.2253], ["Ga", 0.8333, 0.6667, 0.2253], ["Ga", 0.8333, 0.1667, 0.2253], ["N", 0.1667, 0.6667, 0.2392], ["N", 0.3333, 1.0, 0.2392], ["N", 0.1667, 0.1667, 0.2392], ["N", 0.3333, 0.5, 0.2392], ["N", 0.5, 0.8333, 0.2392], ["N", 0.5, 0.3333, 0.2392], ["N", 0.6667, 0.6667, 0.2392], ["N", 0.8333, 1.0, 0.2392], ["N", 0.6667, 0.1667, 0.2392], ["N", 0.8333, 0.5, 0.2392], ["N", 0.0, 0.8333, 0.2392], ["N", 1.0, 0.3333, 0.2392], ["H", 0.3333, 1.0, 0.2613], ["H", 0.1667, 0.1667, 0.2613], ["H", 0.3333, 0.5, 0.2613], ["H", 0.5, 0.8333, 0.2613], ["H", 0.6667, 0.6667, 0.2613], ["H", 0.6667, 0.1667, 0.2613], ["H", 0.8333, 0.5, 0.2613], ["H", 0.0, 0.8333, 0.2613], ["H", 1.0, 0.3333, 0.2613], ["Al", 0.8317, 0.8243, 0.9501], ["Al", 0.6572, 0.1634, 0.6612], ["O", 0.0391, 0.4516, 0.7061], ["O", 0.6957, 0.0679, 0.8347], ["O", 0.5746, 0.5773, 0.8394], ["N", 0.414, 0.7775, 0.8172], ["N", 0.4202, 0.4233, 0.9104], ["N", 0.3197, 0.3149, 0.8527], ["Tm", 0.0364, 0.3955, 0.9371], ["N", 0.1583, 0.7619, 0.8553], ["Tm", 0.5261, 0.7867, 0.9297], ["Tm", 0.0983, 0.2674, 0.8585], ["N", 0.0423, 0.563, 0.9066], ["O", 0.5918, 0.7333, 0.8877], ["O", 0.4015, 0.5007, 0.7942], ["O", 0.6617, 0.9921, 0.9057], ["O", 0.7831, 0.9066, 0.807], ["O", 0.4968, 0.5165, 0.9634], ["O", 0.8461, 0.6584, 0.6521], ["Tm", 0.6675, 0.6859, 0.7947], ["O", 0.4238, 0.2016, 0.7608], ["Al", 0.1815, 0.6324, 0.8802], ["O", 0.9115, 0.7512, 0.8446], ["O", 0.2346, 0.0581, 0.699], ["O", 0.509, 0.0149, 0.6464], ["O", 0.6572, 0.8201, 0.6489], ["Tm", 0.0231, 0.6358, 0.6824], ["O", 0.6865, 0.8339, 0.9602], ["O", 0.609, 0.5038, 0.7643], ["Tm", 0.4501, 0.1502, 0.7164], ["Tm", 0.3654, 0.2216, 0.8912], ["O", 0.0288, 0.9802, 0.6495], ["O", 0.9984, 0.498, 0.6478], ["N", 0.9231, 0.0233, 0.863], ["O", 0.7413, 0.343, 0.7728], ["O", 0.1285, 0.8387, 0.9613], ["Al", 0.4363, 0.4116, 0.8228], ["N", 0.2341, 0.9654, 0.9048], ["Tm", 0.9991, 0.3294, 0.6674], ["Tm", 0.8816, 0.0652, 0.9079], ["N", 0.8258, 0.4377, 0.8444], ["O", 0.6431, 0.6812, 0.7003], ["O", 0.5347, 0.3349, 0.8134], ["O", 0.4522, 0.0308, 0.8619], ["Tm", 0.8223, 0.3444, 0.7299], ["N", 0.9845, 0.2248, 0.8151], ["N", 0.4809, 0.3543, 0.7071], ["Al", 0.3423, 0.379, 0.9468], ["N", 0.0648, 0.5997, 0.8086], ["O", 0.1948, 0.4891, 0.8677], ["N", 0.5534, 0.7607, 0.7625], ["Tm", 0.599, 0.2064, 0.8379], ["N", 0.351, 0.2194, 0.9562], ["Tm", 0.3474, 0.7756, 0.7307], ["Tm", 0.3194, 0.3007, 0.6718], ["O", 0.7779, 0.5578, 0.9055], ["Tm", 0.6101, 0.966, 0.7883], ["Al", 0.3017, 0.8972, 0.8776], ["Al", 0.3757, 0.8545, 0.6609], ["O", 0.9678, 0.9843, 0.9627], ["O", 0.4686, 0.849, 0.6929], ["Al", 0.3879, 0.6534, 0.7873], ["O", 0.2445, 0.6103, 0.7623], ["O", 0.0812, 0.0517, 0.7703], ["O", 0.3284, 0.5589, 0.7133], ["Tm", 0.5497, 0.8915, 0.8626], ["Tm", 0.0515, 0.6679, 0.7657], ["N", 0.897, 0.7399, 0.7726], ["Tm", 0.61, 0.441, 0.9358], ["Tm", 0.6876, 0.8996, 0.7249], ["N", 0.3583, 0.7756, 0.8945], ["O", 0.5976, 0.2719, 0.901], ["Tm", 0.7637, 0.6511, 0.7334], ["O", 0.518, 0.0907, 0.8007], ["N", 0.1691, 0.3337, 0.65], ["Tm", 0.045, 0.926, 0.8777], ["Al", 0.5827, 0.3394, 0.7771], ["O", 0.3305, 0.6707, 0.9573], ["Tm", 0.6434, 0.147, 0.9345], ["Al", 0.9751, 0.6263, 0.8392], ["Tm", 0.998, 0.1841, 0.7677], ["O", 0.6577, 0.191, 0.6992], ["O", 0.1267, 0.1398, 0.903], ["Al", 0.1885, 0.9943, 0.6626], ["O", 0.4476, 0.9794, 0.7486], ["N", 0.1987, 0.8379, 0.6545], ["Al", 0.3749, 0.0313, 0.7777], ["O", 0.9855, 0.5195, 0.9632], ["O", 0.9322, 0.2703, 0.8976], ["Tm", 0.0125, 0.9006, 0.8024], ["N", 0.2065, 0.8822, 0.7896], ["O", 0.1814, 0.3547, 0.9599], ["N", 0.4941, 0.4827, 0.6506], ["N", 0.8355, 0.5332, 0.7109], ["Tm", 0.964, 0.6591, 0.935], ["O", 0.1822, 0.3189, 0.7409], ["O", 0.6618, 0.3136, 0.647], ["Tm", 0.1623, 0.0432, 0.941], ["Tm", 0.8327, 0.401, 0.8883], ["Tm", 0.4093, 0.4444, 0.7403], ["Al", 0.851, 0.0557, 0.8304], ["Tm", 0.8308, 0.832, 0.6695], ["O", 0.6748, 0.3259, 0.961], ["Tm", 0.6581, 0.4679, 0.6753], ["O", 0.8952, 0.8401, 0.9136], ["O", 0.3488, 0.6992, 0.6452], ["Tm", 0.7328, 0.668, 0.8728], ["Tm", 0.9162, 0.3806, 0.8044], ["Tm", 0.4018, 0.5342, 0.8741], ["Tm", 0.0788, 0.9422, 0.7332], ["Al", 0.156, 0.4629, 0.735], ["O", 0.8037, 0.6618, 0.9627], ["O", 0.8492, 0.193, 0.9554], ["N", 0.4882, 0.9678, 0.9561], ["O", 0.1471, 0.766, 0.7227], ["Al", 0.2358, 0.7667, 0.8173], ["O", 0.9966, 0.3905, 0.7594], ["O", 0.7761, 0.0764, 0.7535], ["N", 0.8839, 0.8979, 0.7155], ["Tm", 0.4695, 0.6453, 0.6733], ["O", 0.3222, 0.1456, 0.6458], ["O", 0.8083, 0.1624, 0.6488], ["Tm", 0.2897, 0.8275, 0.9378]]}, "definitions": "The barrier for holes is the channel's valence edge less the insulator's, and that for electrons is the insulator's conduction edge less the channel's. By our own rule, the glass's valence edge passes over one filled level for every 20 anions, which in oxides usually puts it 0.2 to 0.7 eV under the highest, and with nitrogen can put it further. Its conduction edge passes over up to as many empty levels that are spread over fewer than ten atoms.", "run_times": ["r²SCAN and HSE06 on the channel's crystal in our DFT code (4 atoms): 11 s on 16 vCPUs (Intel Xeon).", "melt, quench and vibrations of the glass with PET-MAD, 6 runs (106 atoms): 1,789 to 2,173 s each on 4 vCPUs (AMD EPYC).", "r²SCAN relaxation of the glass in our DFT code, 6 runs (106 atoms): 152 to 330 s each on 16 vCPUs (AMD EPYC, Intel Xeon).", "levels of the glass in our DFT code, once with HSE06 and twice with dielectric-dependent PBE0, 6 runs (106 atoms): 190 to 588 s each on 16 vCPUs (AMD EPYC, Intel Xeon).", "melt and quench of the insulator on the channel with PET-MAD, 10 runs (291 atoms): 1,271 to 1,626 s each on 16 vCPUs (AMD EPYC).", "r²SCAN relaxation of the stack in our DFT code, 10 runs (381 atoms): 532 to 1,026 s each on 16 vCPUs (AMD EPYC, Intel Xeon)."]}